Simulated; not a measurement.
{"formula": "Ge3Sb2O9", "space_group": "P6_3/m", "property": "point defect", "of": {"defect": "Fe on Sb's site"}, "method": {"name": "r²SCAN+rVV10 supercell at one k-point, searched from several starting structures in PBEsol, corrected for its size, and set against HSE06's band edges", "program": "VASP 6.6.1, with our DFT code for the band edges and the permittivity, and pydefect 0.10.1 for the correction", "known_error": "Twenty-nine levels of Ti to Cu, nearly all in tetrahedral semiconductors, were 0.2 eV from measured ones on average, but both in gaps of over 3.5 eV were 0.8 too high; formation energies were 0.5 eV off for Schottky and Frenkel pairs, nearly all in halides, and a like calculation of neutral oxygen vacancies was 0.8 eV off."}, "notes": ["Charges from +1 to −3 were calculated, in a supercell of 84 atoms whose images lie 9.5 Å apart. There, at one mean-value k-point, away from Γ, VASP relaxed 25 defect structures with PBEsol, and then, with r²SCAN+rVV10, the best at each charge that the defect held. A relaxation stops, often at its first step in the second functional, once it is predicted to gain under 4 meV more in the first or 8 meV in the second, and that gain is counted. One that runs out of steps may have up to 50 meV left. The size correction (after Kumagai and Oba) uses a static permittivity of 6.8 to 9.0 by axis.", "Only the nearest neighbours are listed, so longer bonds may be left out.", "The remaining notes are on the crystal's structure and ground state.", "The gap in r²SCAN+rVV10 is typically 20 to 30% too narrow, by our tests."], "caution": "Some of these results are doubtful; see the notes after them.", "structure": {"cell": {"a": 7.061, "c": 9.54}, "sites": [["Ge", "6h", 0.0815, 0.29, 0.25], ["Sb", "4f", "1/3", "2/3", 0.5184], ["O", "6h", 0.2649, 0.1917, 0.25], ["O", "12i", 0.0976, 0.433, 0.0985]], "relaxed_in": "r²SCAN+rVV10", "starting_structure": "a measured one from the Crystallography Open Database"}, "values": {"stable_charges": null, "transition_levels": null, "formation_energy_with_fermi_level_at_valence_band_top_eV": null, "formation_energy_with_fermi_level_in_mid_gap_eV": null}, "ground_state": {"method": "r²SCAN+rVV10", "program": "our DFT code", "energy_above_hull_meV_per_atom": 54, "magnetic_order": "none"}, "notes_on_the_results": {"notes": ["The band edges are HSE06's, by our DFT code, 4.5 eV apart. Aligned by the mean electrostatic potential, HSE06's valence-band top lies 0.50 eV below r²SCAN+rVV10's, and its conduction-band bottom 0.37 eV above r²SCAN+rVV10's, whose gap is 3.60 eV with the supercell's settings. These values leave out spin–orbit coupling, which narrows the ground state's gap by 0.02 eV. Unless it is said below, a deep level stays put while those edges move, so its depth changes by that edge's shift.", "The defect's levels aren't settled, since at a charge of 0, −1, −2 and −3 the whole cell rearranged. Started from the same rearrangement, the perfect supercell gains nothing that matters in PBEsol, so the rearrangement is the defect's own, and reaches too far for this cell.", "The study goes on without counting those runs of the defect, so none of the numbers below is settled. That leaves no calculated state at a charge of −3, though one there may be stable. It may lie far lower, so any formation energy below may be far too high, and any charge beyond those that were calculated is a guess. As the Fermi level rises through the gap, the defect's charge goes from +1 to 0, then −2. (+1/0) lies 0.72 eV above the valence-band top and 3.75 eV below the conduction-band bottom. (0/−2) lies 2.43 eV above the valence-band top and 2.04 eV below the conduction-band bottom. It takes more than one electron at once (negative U), and there the charge −1 lies 0.27 eV higher.", "At a charge of −2, with three unpaired electrons and 89% of the atoms' spin on one Fe, it has 3 O at 1.92 to 2.05 Å, where Sb had 3 O at 2.00 Å, and lies 0.9 Å off the site. At a charge of 0, with one unpaired electron and 84% of the atoms' spin on one Fe, it has 3 O at 1.79 Å, where Sb had 3 O at 2.00 Å, and lies 0.4 Å off the site. At a charge of +1, with two unpaired electrons and 89% of the atoms' spin on one Fe, it has 3 O at 1.69 Å, where Sb had 3 O at 2.00 Å, and lies 0.6 Å off the site.", "Formation energy, not settled: 3.62 eV with the Fermi level in mid-gap (2.91 eV at the valence-band top and −0.46 eV at the conduction-band bottom), under the conditions of growth that favour the defect most, with chemical potentials, counted from the elements at 0 K, of −0.71 eV for Fe and 0.00 eV for Sb, in equilibrium with solid Sb₂O₃ from the Materials Project and solid Fe₂O₃ from the Materials Project. Where the energy is below zero, the defect would form until it had moved the Fermi level. These energies put the crystal 54 meV per atom above its competing phases of other formulas, so it is taken as level with them, which narrows the chemical potentials' range or fixes them.", "At a charge of −1 the defect can capture a hole from the valence-band top, which frees 2.70 eV. Its luminescence isn't settled, since its levels aren't, so these numbers are only for information. The atoms then move, by 12.6 amu^½ Å in mass-weighted distance, and give 0.69 eV to phonons, so the emission peaks at 2.01 eV. Of that relaxation, 0.27 eV is the correction for the cell's size, mostly for the ions' polarisation beyond it. The motion and its forces are only those within the cell. By the forces that set off that motion, the phonons' mean energy is 66 meV, and so the Huang–Rhys factor is 10. That makes the band 0.50 eV wide at half its height in the cold, and 0.55 eV at 300 K. The two states' parabolas cross 1.5 eV up, which is the classical barrier to capture without light. Any error in HSE06's gap passes into these energies. This capture is at the level (0/−1), 2.70 eV above the valence-band top and 1.77 eV below the conduction-band bottom. That isn't among the levels above, since the state at a charge of −1 misses being stable by 0.27 eV where it comes nearest. In that state, it has 4 O at 1.90 to 2.32 Å, where Sb had 3 O at 2.00 Å, and lies 0.3 Å off the site, and one O atom has moved 0.9 Å towards the defect's site.", "At a charge of +1, 0, −1, −2 and −3 at least one starting structure didn't settle, or rearranged the whole cell, and is left out. Where Fe has a partly filled d or f shell, its levels are less sure, since r²SCAN misplaces such a shell. At a charge of +1 a state with four unpaired electrons lay lowest in PBEsol, but had some of its charge in a band. So the one that was kept, with two unpaired electrons, may be an excited state, and that charge more stable than it seems.", "These further numbers aren't settled. States at a charge of 0, −1 and −3 aren't counted, since the whole cell rearranged. If they are counted, then by r²SCAN+rVV10's own states, at +1, 0, −1, −2 and −3, (0/−1) lies 2.22 eV above the valence-band top, (−1/−2) lies 0.31 eV below the conduction-band bottom and the uncounted state at a charge of −3 misses being stable by 0.30 eV. The formation energy in mid-gap is then 2.09 eV, under the conditions of growth that favour the defect most."]}, "run_times": {"this_property": ["Our DFT code, r²SCAN single point (28 atoms, 48 k-points): 13 s on 4 vCPUs (AMD EPYC).", "Our DFT code, r²SCAN single point (28 atoms, 108 k-points): 10 s on 16 vCPUs (AMD EPYC).", "Our DFT code, r²SCAN single point with band energies, 3 runs (28 atoms, 48 k-points): from 8 s (bands at 14 k-points) to 14 s (bands at 39 k-points) on 16 vCPUs (AMD EPYC), summing to 31 s.", "Our DFT code, HSE06 single point with band energies (28 atoms, 18 k-points, bands at 1 k-point): 85 s on 16 vCPUs (Intel Xeon).", "Our DFT code, r²SCAN single point with band energies (28 atoms, 48 k-points, bands at 4 k-points): 11 s on 4 vCPUs (AMD EPYC).", "Our DFT code, r²SCAN DFPT Γ-point phonons, permittivity and Born charges with their ground state (28 atoms, 48 k-points, further k-points of its own for the field's response): 7 s on one H100 GPU.", "pydefect, finite-size charge corrections, 23 runs: 2 to 3 s each on 4 vCPUs, summing to 51 s.", "Its runs, timed or not, include those on the perfect crystal, and any on an element, but not those behind its hull of competing phases."]}}